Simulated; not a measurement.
{"subject": "Segregation of Cl to the coincidence interface of Cu(111) with O-terminated α-Al2O3(0001)", "series": ["Guests at the coincidence interface of Cu(111) with O-terminated α-Al2O3(0001), in which the guest changes", "Cl at the interfaces of Cu (fcc), in which the other material or the faces that meet changes"], "method": "Plane-wave PAW r²SCAN, at a cutoff of 540 eV, with no spin–orbit coupling, zero-point energy or entropy. The periodic cell has 182 sites and one guest for every 0.72 nm² of the interface, 9.1 Å from its images. Its size is fixed, and its second interface, whose atoms are held, is 13.9 Å away across the Cu. The learned potential PET-MAD proposed forms at the interface from 66 starts. r²SCAN relaxed 8 of those forms, mostly the likeliest to be lowest. The perfect crystal, in a cell of 108 sites, was searched likewise. The starts had the guest both on sites and in holes, and an atom that it replaces goes to the perfect crystal. A guest beside a vacancy wasn't tried, and a large one may lie lower there. Nor was it tried on the sites of the Al2O3 or inside that, where it may lie lower. Relaxations ran to 0.015 eV/Å, looser than the program's default, on 6 k-points with a Gaussian smearing of 0.25 eV. Each energy is a single point on 36 k-points, at a smearing of 0.15 eV, with a search for lower electronic states, extrapolated to no smearing. In those the program solves a few k-points and interpolates to the rest, which isn't its default, and the search's trials take a coarser mesh. The other cells' meshes are about as dense. The other methods are such single points on r²SCAN's lowest structures, scaled to their own volume of Cu: PBEsol (510 eV, lengths × 0.9964) and RPBE (510 eV, lengths × 1.0269). Neighbours are an element's atoms up to 1.25 times as far as its nearest. A segregation energy is a form's energy less that of the guest's lowest form in the perfect crystal, so a negative one means that the interface binds it. Whether the guest would dissolve or precipitate isn't tested.", "known_errors": "In our tests on 6 cases at interfaces, twice the area moved the lowest segregation energy by 0.04 eV on average (8% of the mean size, and at most 0.11 eV), and the change in the work of separation by 0.07 eV on average (8% of the mean size, and at most 0.18 eV). Harder searches on other potentials found a form over 0.05 eV lower, in the bulk or at the interface, in none of 20 random cases, and on the faces in 4 of 20. None of those tests had a compound wire or SiO2. ", "lab_check": "Too few measurements could be compared to pass or fail our segregation energies at interfaces. Against the only one, a loosely measured enthalpy at Al's interface with Al₂O₃, r²SCAN bound the guest too weakly, by 57% of the measured size.", "clean_interface": {"method": "r²SCAN", "surface_cells_of_wire_and_partner": [13, 4], "angle_between_their_shortest_lattice_vectors_deg": 13.9, "wire_strain_percent": 0, "partner_principal_strains_percent": [-4.2, -4.2], "wire_thickness_A": 13.9, "partner_thickness_A": 10.4, "wire_atoms_in_a_full_layer": 13, "wire_atoms_added_at_the_interface": -1, "wires_outer_layers": [{"atoms": 12, "spacing_from_the_partners_first_layer_A": 1.38}], "pairs_across_the_interface": {"Cu-Al": {"shortest_A": 2.83, "within_3.04_A": {"pairs_per_nm2": 25.0, "mean_A": 2.91}}, "Cu-O": {"shortest_A": 1.97, "within_2.38_A": {"pairs_per_nm2": 50.0, "mean_A": 2.06}}}, "parted_face": "The faces keep the interface's own arrangement or number of atoms, so they aren't both perfect.", "work_of_adhesion_against_a_perfect_face_J_m2": 4.87, "work_of_parting_one_layer_within_the_wire_J_m2": 3.16, "bonds_that_the_partners_bare_face_formed_A": {"O-O": [1.38, 1.47, 1.48, 1.5, 1.55, 1.55]}, "found_by": "learned potentials' searches over translations and the number of the wire's atoms, with the lowest forms relaxed in r²SCAN. The orientation and termination were chosen, and the interface was kept sharp."}, "doubts": ["Some of these results are doubtful; see the notes after them."], "in_the_perfect_crystal": [{"form": "in place of Cu", "r²SCAN": {"site_without_the_guest": {"neighbours": "12 Cu at a mean 2.53 Å", "Voronoi_volume_A3": 11.4}, "guest_to_neighbours_A": {"Cu": [2.61, 2.61, 2.61, 2.61, 2.61, 2.61, 2.61, 2.61, 2.61, 2.61, 2.62, 2.62]}, "guest_Voronoi_volume_A3": 12.6, "largest_move_of_the_host_A": 0.09, "guest_Bader_charge_e": -0.61}}], "at_the_interface": [{"form": "in place of Cu, 2.9 Å from the plane (the roomiest site)", "such_places_per_nm2": 4.17, "r²SCAN": {"site_without_the_guest": {"neighbours": "10 Cu at a mean 2.50 Å", "Voronoi_volume_A3": 11.8}, "guest_off_that_site_A": 0.54, "guest_to_neighbours_A": {"Cu": [2.18, 2.39, 2.4, 2.59, 2.65, 2.71, 2.72]}, "guest_Voronoi_volume_A3": 13.2, "largest_move_of_the_host_A": 0.32, "guest_Bader_charge_e": -0.6, "segregation_energy_eV": -0.73}}, {"form": "in place of Cu, 2.8 Å from the plane", "such_places_per_nm2": 4.17, "r²SCAN": {"site_without_the_guest": {"neighbours": "11 Cu at a mean 2.53 Å", "Voronoi_volume_A3": 11.7}, "guest_off_that_site_A": 0.35, "guest_to_neighbours_A": {"Cu": [2.21, 2.5, 2.56, 2.57, 2.63, 2.69, 2.7]}, "guest_Voronoi_volume_A3": 13.3, "largest_move_of_the_host_A": 0.34, "guest_Bader_charge_e": -0.59, "segregation_energy_eV": -0.5}}, {"form": "in place of Cu, 2.2 Å from the plane", "such_places_per_nm2": 4.17, "r²SCAN": {"site_without_the_guest": {"neighbours": "12 Cu at a mean 2.55 Å", "Voronoi_volume_A3": 11.6}, "guest_off_that_site_A": 0.7, "guest_to_neighbours_A": {"Cu": [2.17, 2.33, 2.35, 2.35, 2.36, 2.64]}, "guest_Voronoi_volume_A3": 12.7, "largest_move_of_the_host_A": 0.23, "guest_Bader_charge_e": -0.6, "segregation_energy_eV": -0.45}}, {"form": "in place of Cu, 2.4 Å from the plane", "such_places_per_nm2": 4.17, "r²SCAN": {"site_without_the_guest": {"neighbours": "12 Cu at a mean 2.54 Å", "Voronoi_volume_A3": 11.5}, "guest_off_that_site_A": 0.63, "guest_to_neighbours_A": {"Cu": [2.22, 2.33, 2.37, 2.42, 2.57, 2.67]}, "guest_Voronoi_volume_A3": 13.0, "largest_move_of_the_host_A": 0.36, "guest_Bader_charge_e": -0.6, "segregation_energy_eV": -0.37}}, {"form": "in place of Cu, 2.7 Å from the plane", "such_places_per_nm2": 1.39, "r²SCAN": {"site_without_the_guest": {"neighbours": "12 Cu at a mean 2.54 Å", "Voronoi_volume_A3": 11.6}, "guest_off_that_site_A": 0.52, "guest_to_neighbours_A": {"Cu": [2.33, 2.34, 2.34, 2.62, 2.63, 2.63, 2.72, 2.72, 2.72]}, "guest_Voronoi_volume_A3": 13.0, "largest_move_of_the_host_A": 0.2, "guest_Bader_charge_e": -0.59, "segregation_energy_eV": -0.27}}, {"form": "in place of Cu, 1.5 Å from the plane", "such_places_per_nm2": 4.17, "r²SCAN": {"site_without_the_guest": {"neighbours": "3 O at a mean 2.04 Å and 8 Cu at a mean 2.63 Å", "Voronoi_volume_A3": 10.6}, "guest_off_that_site_A": 1.02, "guest_to_neighbours_A": {"Cu": [2.16, 2.2, 2.23, 2.25, 2.4], "O": [2.63, 2.67, 3.09, 3.18]}, "guest_Voronoi_volume_A3": 12.0, "largest_move_of_the_host_A": 0.44, "guest_Bader_charge_e": -0.51, "segregation_energy_eV": 0.03}}, {"form": "in place of Cu, 1.5 Å from the plane (the tightest site)", "such_places_per_nm2": 4.17, "r²SCAN": {"site_without_the_guest": {"neighbours": "3 O at a mean 2.05 Å and 9 Cu at a mean 2.61 Å", "Voronoi_volume_A3": 10.1}, "guest_off_that_site_A": 1.14, "guest_to_neighbours_A": {"Cu": [2.15, 2.16, 2.21, 2.23, 2.51], "O": [2.64, 2.68, 3.12, 3.16]}, "guest_Voronoi_volume_A3": 12.1, "largest_move_of_the_host_A": 0.64, "guest_Bader_charge_e": -0.51, "segregation_energy_eV": 0.29}}], "lowest_form": {"segregation_energy_eV": {"r²SCAN": -0.73, "PBEsol": -0.62, "RPBE": -0.65}, "agreement": "The methods agree on the sign. In r²SCAN, PBEsol and RPBE the interface binds the guest. They span 0.11 eV, or 15% of the largest."}, "cohesion": {"method": "The cell is parted between its two materials by 13 Å of vacuum, with a dipole correction, and relaxed. The change in the work of separation is the guest's energy on the faces less that in its lowest form at the interface (Rice and Wang's measure), so a positive one strengthens it and a negative one embrittles it. This is ideal brittle parting, with no plasticity, and it matters only as far as the guest gathers there. r²SCAN relaxed 4 of the potential's forms on the faces. Some places that would also draw an added Cu atom out of the perfect crystal aren't counted for an added guest. The two materials stay joined at the cell's second interface.", "lab_check": "This sort missed its lab check, of the sign of a guest's effect on adhesion. With the guest in the lowest form that counted on either face, r²SCAN (in some cases r²SCAN+rVV10) had the right sign in 12 of 13 cases where it lowers a measured adhesion, and in 6 of 11 where it raises one (3 of 11 before we found values on oxides' faces unsound, and stopped counting them). With the guest kept on the wire's face those were 9 of 13 and 9 of 11. Most of the measurements are loose, and a bare face can be far more reactive than a real one.", "doubts": ["The bare oxygen-rich face is far more reactive than a real one, and the lowest way of pairing its oxygens wasn't searched for.", "Some of these results are doubtful; see the notes after them."], "with_the_guest_on_the_face_of_the_wire": {"form": "added, 1.7 Å beyond the outermost plane of the face of Cu", "r²SCAN": {"guest_to_neighbours_A": {"Cu": [2.34, 2.35, 2.35]}, "largest_move_of_the_host_A": 0.18, "guest_Bader_charge_e": -0.57, "change_in_work_function_eV": 0.11, "segregation_energy_eV": -4.12}, "change_in_work_of_separation_eV_per_guest": {"r²SCAN": -3.38, "PBEsol": -3.25, "RPBE": -3.04}, "at_this_coverage": {"r²SCAN": {"J_m2": -0.75, "percent_of_the_clean_work": -13.9}}, "agreement": "The methods agree on the sign. In r²SCAN, PBEsol and RPBE it lowers the work of this parting, which may not be the easiest. They span 0.34 eV, or 10% of the largest."}, "with_the_guest_on_the_face_of_the_other_material": "No value is given. That parting may be the easier one.", "notes_on_the_results": {"doubts": ["In r²SCAN and RPBE, on the faces, the cell without the guest is magnetic, which may be an artefact.", "The clean Cu parts more easily within itself, so this isn't where the joint would break, and its own atoms may also gain by staying on the other face.", "So its faces are metastable, and the value of a guest that disturbs them is unsure by up to about 2.3 eV."]}}, "structure": {"about": "The lowest form at the interface, relaxed in r²SCAN, in Å, from the guest outwards. The interface is normal to z.", "cell": [[8.849, 2.19, 0.0], [-6.321, 6.569, 0.0], [-5.057, 1.46, 24.234]], "atoms": "Cl 0.00 0.00 0.00; Cu -0.36 0.76 2.01; Cu 1.15 -2.08 -0.23; Cu 2.35 0.35 -0.27; Cu -1.49 -2.11 -0.21; Cu 0.87 2.50 -0.25; Cu -0.30 -1.31 -2.35; Cu 0.97 0.95 -2.36; Cu -2.86 0.15 -0.19; Cu -1.60 0.95 -2.28; Cu -1.67 2.43 -0.15; Cu 0.28 -2.22 1.98; Cu 2.48 -0.47 1.96; Cu -2.22 -1.34 1.92; O -0.64 -0.86 3.20; Cu 1.79 2.24 1.89; Cu 2.24 -1.25 -2.31; O 1.39 0.75 3.20; Cu -2.86 1.24 1.93; Cu -0.65 3.12 1.88; Cu -2.80 -1.27 -2.25; Cu -0.36 3.13 -2.26; O -1.35 1.53 3.37; Cu 3.55 -1.85 -0.17; O 1.78 -1.80 3.27; Cu 0.95 -3.48 -2.26; Cu 3.53 0.95 -2.30; Al 0.83 -0.62 4.26; Cu 2.22 3.10 -2.26; Cu -1.57 -3.49 -2.26; Cu 0.94 -0.55 -4.36; Cu 2.90 -2.88 1.88; Cu -1.50 -3.80 1.93; O -3.09 -0.29 3.33; Cu -0.34 1.64 -4.34; Cu -1.59 -0.53 -4.34; Cu -4.05 2.36 -0.16; Cu -4.09 0.92 -2.25; Cu 4.83 0.26 -0.14; O 0.64 3.48 3.31; Al -1.70 0.11 4.55; O 0.07 -3.61 3.35; Cu -4.62 -0.62 1.92; O 3.81 0.19 3.33; O -2.60 -2.86 3.32; Cu -0.34 -2.76 -4.35; Cu 2.23 1.63 -4.37; Cu 4.81 -1.07 1.93; Cu 3.46 -3.43 -2.24; Cu -5.39 0.28 -0.18; Cu 4.76 -1.24 -2.25; Al 2.75 1.19 4.53; Cu -2.87 1.65 -4.34; O -0.15 0.40 5.50; Cu 2.18 -2.75 -4.34; O -3.80 2.38 3.33; Cu 3.47 -0.55 -4.34; Al -2.32 2.68 4.32; Al 1.47 -3.19 4.55; Cu 0.93 3.81 -4.31; O 0.45 -1.99 5.50; Al -3.58 -1.72 4.33; Cu -5.28 1.86 1.92; O 2.22 -0.28 5.50; Cu -4.10 -0.54 -4.34; O -2.20 -1.36 5.53; O 4.51 -2.51 3.28; O 1.72 2.37 5.52; O -2.70 1.30 5.54; Cu 6.00 -1.97 -0.16; O -0.94 3.03 5.54; Cu -0.35 0.17 -6.41; O -5.74 0.42 3.33; Al 0.21 1.93 6.41; Cu 2.18 0.15 -6.42; Cu 0.89 -2.03 -6.41; Cu 0.93 2.34 -6.38; Cu -1.63 -2.01 -6.38; Al 0.85 -0.62 6.85; Cu 4.70 -2.73 -4.31; Al -1.05 -2.45 6.42; Cu -1.63 2.35 -6.37; Cu -6.58 2.38 -0.15; Cu -2.89 0.18 -6.42; Cu -5.38 1.62 -4.33; O -4.58 -0.71 5.54; Al 3.37 -1.34 6.41; Cu 6.00 -0.55 -4.31; O -3.32 3.69 5.53; O 4.89 -0.90 5.54; Cu 3.41 -2.05 -6.38; Cu -0.36 -4.23 -6.38; Cu 3.46 2.35 -6.44; Al -4.21 0.84 6.42; Al 5.90 -2.08 4.54; Al -2.32 2.67 6.88; O -0.66 -1.09 7.72; O 1.19 0.93 7.72; Cu 4.70 0.16 -6.38; Al -3.58 -1.72 6.89; O -5.37 1.92 5.55; O -1.15 1.60 7.73; Cu 2.16 -4.24 -6.42; O 2.01 -1.69 7.72; Al -6.75 1.55 4.33; O -3.23 -0.17 7.74; O 0.60 3.29 7.75; Cu 0.92 0.85 -8.47; Cu -0.39 -1.28 -8.47; O -2.41 -2.78 7.75; O 3.77 0.00 7.74; Cu -1.67 0.87 -8.46; Al -1.67 0.11 8.61; Cu 2.11 -1.35 -8.47; O -3.82 2.19 7.74; Cu 5.96 -2.03 -6.34; O -1.97 4.21 7.75; Cu -2.94 -1.30 -8.45; Al 2.74 1.20 8.61; Cu 3.42 0.88 -8.47; Cu 0.89 -3.53 -8.46; Cu 2.17 3.08 -8.46; Al 0.22 1.94 9.08; Al -1.04 -2.43 9.08; O -5.57 0.50 7.74; Cu -4.17 0.87 -8.66; Cu 4.66 -1.33 -8.38; Al -0.41 4.49 8.63; Al -6.74 1.57 6.89; Cu 3.41 -3.54 -8.45; Al 3.38 -1.35 9.08; O -7.74 2.57 5.54; O -0.29 0.43 9.91; Al -4.20 0.85 9.08; O 0.52 -2.13 9.91; O 2.33 -0.14 9.91; O -2.10 -1.25 9.94; O 1.78 2.26 9.94; O -2.65 1.15 9.95; Al -4.84 3.40 8.61; O -0.81 3.13 9.97; Cu -0.34 1.55 -10.39; O -6.39 3.11 7.74; Cu -1.74 -0.65 -10.49; Cu -0.41 -2.73 -10.39; Cu 2.12 1.66 -10.49; Cu 5.95 -3.52 -8.38; Cu 3.33 -0.65 -10.39; Al 0.86 -0.61 10.96; O -4.72 -0.65 9.94; Cu 0.86 -0.61 -10.98; Cu 2.19 -2.84 -10.49; Cu 7.20 -1.30 -8.38; Cu -2.75 1.58 -10.69; O -3.44 3.72 9.94; O 4.93 -1.04 9.97; Al -1.64 0.12 11.17; O -5.24 2.04 9.95; Al -2.30 2.65 10.95; Al -3.58 -1.69 10.95; Cu 4.56 1.42 -10.69; Cu 4.70 -2.82 -10.39; Cu 5.87 -0.64 -10.39; O -0.58 -0.94 12.09; O -0.70 -0.98 -12.08; O 1.29 0.80 12.09; O 1.32 0.92 -12.08; O -1.22 1.52 -12.08; O 1.87 -1.68 12.09; O 1.96 -1.77 -12.08; O -3.04 -0.10 -12.00; O 0.05 -3.48 -12.08; O 3.74 0.13 -12.08; Al -4.84 3.43 11.17; O 3.25 2.52 -12.00; Al -6.11 -1.00 11.17; Cu 7.17 -2.75 -10.39; Al -6.71 1.59 10.95; O 2.37 -4.24 -12.00; O -7.88 2.64 9.97; Cu 9.62 -2.64 -10.69; Al -9.25 2.31 11.19"}, "notes_on_the_results": {"doubts": ["In r²SCAN and RPBE, at the interface, the cell without the guest is magnetic, which may be an artefact."]}, "run_times": ["relaxations with the learned potential PET-MAD, which propose the guest's sites, 3 runs (108 to 182 atoms): 149 to 797 s each on 16 vCPUs (AMD EPYC, Intel Xeon).", "r²SCAN relaxation, 5 runs (108 to 182 atoms): 102 to 314 s each on 8 vCPUs (AMD EPYC).", "r²SCAN single point, with a search for lower electronic states, in the DFT code, 3 runs (108 to 182 atoms): 44 to 153 s each on one H200.", "r²SCAN single point, with a search for lower electronic states, in the DFT code (108 atoms): 425 s on 16 vCPUs (AMD EPYC).", "PBEsol stresses of the perfect crystal, for its lattice, in the DFT code (1 atoms): 4 s on 16 vCPUs (AMD EPYC).", "PBEsol single point, with a search for lower electronic states, in the DFT code (108 atoms): 313 s on 16 vCPUs (AMD EPYC).", "PBEsol single point, with a search for lower electronic states, in the DFT code (108 atoms): 24 s on one H200.", "RPBE stresses of the perfect crystal, for its lattice, in the DFT code (1 atoms): 5 s on 16 vCPUs (AMD EPYC).", "RPBE single point, with a search for lower electronic states, in the DFT code (108 atoms): 338 s on 16 vCPUs (AMD EPYC).", "RPBE single point, with a search for lower electronic states, in the DFT code (108 atoms): 30 s on one H200.", "r²SCAN relaxation, 10 runs (182 to 183 atoms): 192 to 1,000 s each on 16 vCPUs (AMD EPYC, Intel Xeon).", "r²SCAN single point, with a search for lower electronic states, in the DFT code, in which at least one calculation stopped for want of memory, 2 runs (182 atoms): 1,201 to 1,398 s each on 16 vCPUs (AMD EPYC).", "r²SCAN relaxation, 8 runs (182 to 183 atoms): 15 to 41 s each on one H100.", "r²SCAN single point, with a search for lower electronic states, in the DFT code, 10 runs (182 to 183 atoms): 73 to 202 s each on one H100.", "PBEsol single point, with a search for lower electronic states, in the DFT code, 4 runs (182 to 183 atoms): 53 to 78 s each on one H100.", "PBEsol single point, with a search for lower electronic states, in the DFT code (182 atoms): 472 s on 32 vCPUs (AMD EPYC).", "RPBE single point, with a search for lower electronic states, in the DFT code, 4 runs (182 to 183 atoms): 70 to 90 s each on one H100.", "RPBE single point, with a search for lower electronic states, in the DFT code (182 atoms): 505 s on 32 vCPUs (AMD EPYC)."]}